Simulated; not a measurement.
{"series": "Ions by the loss of Br from MMe3Br, in the gas", "what_changes": "the central atom, M", "about": "These values are gathered from the members' own records, and the series may have further members that aren't given here. A pair of members is compared in the methods that have both. The methods disagree on it if two put it in opposite orders, each by more than any stated margin, and it's otherwise too close to tell if one is within that margin. Signs are counted likewise. A percentage is null where the mean size is within the margin. Agreement between methods doesn't show that they're right.", "quantities": [{"quantity": "the threshold at 0 K of dissociative attachment, with the electron on what is lost, in eV", "methods_and_checks": ["A threshold is the least energy that an electron has to bring for the parts at rest, with no barrier or resonance calculated, and a negative one means that the step gives out energy. Single points in PySCF, in a triple-zeta basis with diffuse functions (quadruple zeta for CCSD(T)), on ωB97X-D3(BJ) structures, with a shared spin–orbit shift and, unless the value is vertical, zero-point energy. A member may never have been made. Each ion has the lowest form that any start reached. Other isomers weren't searched for, and may lie lower. Thresholds of attachment aren't checked against measurements."], "members": [{"member": "e⁻ + SiMe3Br → SiMe3 + Br⁻", "ωB97M-V": 1.12, "PBE0-D3(BJ)": 0.99, "r²SCAN-D4": 0.92, "B2GP-PLYP-D3(BJ)": 1.05, "CCSD(T)": 1.04}, {"member": "e⁻ + GeMe3Br → GeMe3 + Br⁻", "ωB97M-V": 0.59, "PBE0-D3(BJ)": 0.61, "r²SCAN-D4": 0.53, "B2GP-PLYP-D3(BJ)": 0.66, "CCSD(T)": 0.62}, {"member": "e⁻ + SnMe3Br → SnMe3 + Br⁻", "ωB97M-V": 0.42, "PBE0-D3(BJ)": 0.44, "r²SCAN-D4": 0.36, "B2GP-PLYP-D3(BJ)": 0.48, "CCSD(T)": 0.45}], "agreement": {"margin": 0.05, "all methods": {"on_each_member's_sign": {"agree": 3, "disagree": 0}, "on_each_pair's_order": {"agree": 3, "disagree": 0}}, "PBE0-D3(BJ) against ωB97M-V": {"on_each_member's_sign": {"agree": 3, "disagree": 0}, "on_each_pair's_order": {"agree": 3, "disagree": 0}, "mean_difference": -0.03, "mean_absolute_difference_as_percent_of_the_mean_size": 8.0, "mean_absolute_difference_in_changes_between_members_as_percent_of_their_mean_size": 21.4}, "r²SCAN-D4 against ωB97M-V": {"on_each_member's_sign": {"agree": 3, "disagree": 0}, "on_each_pair's_order": {"agree": 3, "disagree": 0}, "mean_difference": -0.107, "mean_absolute_difference_as_percent_of_the_mean_size": 15.0, "mean_absolute_difference_in_changes_between_members_as_percent_of_their_mean_size": 20.0}, "B2GP-PLYP-D3(BJ) against ωB97M-V": {"on_each_member's_sign": {"agree": 3, "disagree": 0}, "on_each_pair's_order": {"agree": 3, "disagree": 0}, "mean_difference": 0.02, "mean_absolute_difference_as_percent_of_the_mean_size": 9.4, "mean_absolute_difference_in_changes_between_members_as_percent_of_their_mean_size": 20.0}, "CCSD(T) against ωB97M-V": {"on_each_member's_sign": {"agree": 3, "disagree": 0}, "on_each_pair's_order": {"agree": 3, "disagree": 0}, "mean_difference": -0.00667, "mean_absolute_difference_as_percent_of_the_mean_size": 6.6, "mean_absolute_difference_in_changes_between_members_as_percent_of_their_mean_size": 15.7}}}, {"quantity": "the threshold at 0 K of dissociative ionisation, in eV", "methods_and_checks": ["A threshold is the least energy that an electron has to bring for the parts at rest, with no barrier or resonance calculated, and a negative one means that the step gives out energy. Single points in PySCF, in a triple-zeta basis with diffuse functions (quadruple zeta for CCSD(T)), on ωB97X-D3(BJ) structures, with a shared spin–orbit shift and, unless the value is vertical, zero-point energy. A member may never have been made. Each ion has the lowest form that any start reached. Other isomers weren't searched for, and may lie lower. The check that follows covers only the members that are marked as within it. On 16 measured thresholds of dissociative ionisation (of halomethanes, three hydrides and three carbonyls), ωB97M-V is off by a mean of 0.25 eV (2.1%), which passes the limit of 3% that was set beforehand, as do its trends."], "members": [{"member": "e⁻ + SiMe3Br → SiMe3⁺ + Br + 2 e⁻", "ωB97M-V": 10.4, "PBE0-D3(BJ)": 10.49, "r²SCAN-D4": 10.54, "B2GP-PLYP-D3(BJ)": 10.45, "CCSD(T)": 10.56}, {"member": "e⁻ + GeMe3Br → GeMe3⁺ + Br + 2 e⁻", "ωB97M-V": 10.05, "PBE0-D3(BJ)": 10.13, "r²SCAN-D4": 10.22, "B2GP-PLYP-D3(BJ)": 10.14, "CCSD(T)": 10.21}, {"member": "e⁻ + SnMe3Br → SnMe3⁺ + Br + 2 e⁻", "ωB97M-V": 9.95, "PBE0-D3(BJ)": 9.99, "r²SCAN-D4": 10.09, "B2GP-PLYP-D3(BJ)": 10.01, "CCSD(T)": 10.07}], "agreement": {"margin": 0.05, "all methods": {"on_each_member's_sign": {"agree": 3, "disagree": 0}, "on_each_pair's_order": {"agree": 3, "disagree": 0}}, "PBE0-D3(BJ) against ωB97M-V": {"on_each_member's_sign": {"agree": 3, "disagree": 0}, "on_each_pair's_order": {"agree": 3, "disagree": 0}, "mean_difference": 0.07, "mean_absolute_difference_as_percent_of_the_mean_size": 0.7, "mean_absolute_difference_in_changes_between_members_as_percent_of_their_mean_size": 11.1}, "r²SCAN-D4 against ωB97M-V": {"on_each_member's_sign": {"agree": 3, "disagree": 0}, "on_each_pair's_order": {"agree": 3, "disagree": 0}, "mean_difference": 0.15, "mean_absolute_difference_as_percent_of_the_mean_size": 1.5, "mean_absolute_difference_in_changes_between_members_as_percent_of_their_mean_size": 6.7}, "B2GP-PLYP-D3(BJ) against ωB97M-V": {"on_each_member's_sign": {"agree": 3, "disagree": 0}, "on_each_pair's_order": {"agree": 3, "disagree": 0}, "mean_difference": 0.0667, "mean_absolute_difference_as_percent_of_the_mean_size": 0.7, "mean_absolute_difference_in_changes_between_members_as_percent_of_their_mean_size": 8.9}, "CCSD(T) against ωB97M-V": {"on_each_member's_sign": {"agree": 3, "disagree": 0}, "on_each_pair's_order": {"agree": 3, "disagree": 0}, "mean_difference": 0.147, "mean_absolute_difference_as_percent_of_the_mean_size": 1.4, "mean_absolute_difference_in_changes_between_members_as_percent_of_their_mean_size": 8.9}}}, {"quantity": "the threshold at 0 K of dissociative attachment, with the electron on what remains, in eV", "methods_and_checks": ["A threshold is the least energy that an electron has to bring for the parts at rest, with no barrier or resonance calculated, and a negative one means that the step gives out energy. Single points in PySCF, in a triple-zeta basis with diffuse functions (quadruple zeta for CCSD(T)), on ωB97X-D3(BJ) structures, with a shared spin–orbit shift and, unless the value is vertical, zero-point energy. A member may never have been made. Each ion has the lowest form that any start reached. Other isomers weren't searched for, and may lie lower. Thresholds of attachment aren't checked against measurements."], "members": [{"member": "e⁻ + SiMe3Br → SiMe3⁻ + Br", "ωB97M-V": 3.43, "PBE0-D3(BJ)": 3.54, "r²SCAN-D4": 3.57, "B2GP-PLYP-D3(BJ)": 3.52, "CCSD(T)": 3.39}, {"member": "e⁻ + GeMe3Br → GeMe3⁻ + Br", "ωB97M-V": 2.6, "PBE0-D3(BJ)": 2.77, "r²SCAN-D4": 2.73, "B2GP-PLYP-D3(BJ)": 2.73, "CCSD(T)": 2.62}, {"member": "e⁻ + SnMe3Br → SnMe3⁻ + Br", "ωB97M-V": 2.09, "PBE0-D3(BJ)": 2.23, "r²SCAN-D4": 2.18, "B2GP-PLYP-D3(BJ)": 2.15, "CCSD(T)": 2.08}], "agreement": {"margin": 0.05, "all methods": {"on_each_member's_sign": {"agree": 3, "disagree": 0}, "on_each_pair's_order": {"agree": 3, "disagree": 0}}, "PBE0-D3(BJ) against ωB97M-V": {"on_each_member's_sign": {"agree": 3, "disagree": 0}, "on_each_pair's_order": {"agree": 3, "disagree": 0}, "mean_difference": 0.14, "mean_absolute_difference_as_percent_of_the_mean_size": 5.2, "mean_absolute_difference_in_changes_between_members_as_percent_of_their_mean_size": 4.5}, "r²SCAN-D4 against ωB97M-V": {"on_each_member's_sign": {"agree": 3, "disagree": 0}, "on_each_pair's_order": {"agree": 3, "disagree": 0}, "mean_difference": 0.12, "mean_absolute_difference_as_percent_of_the_mean_size": 4.4, "mean_absolute_difference_in_changes_between_members_as_percent_of_their_mean_size": 3.7}, "B2GP-PLYP-D3(BJ) against ωB97M-V": {"on_each_member's_sign": {"agree": 3, "disagree": 0}, "on_each_pair's_order": {"agree": 3, "disagree": 0}, "mean_difference": 0.0933, "mean_absolute_difference_as_percent_of_the_mean_size": 3.4, "mean_absolute_difference_in_changes_between_members_as_percent_of_their_mean_size": 5.2}, "CCSD(T) against ωB97M-V": {"on_each_member's_sign": {"agree": 3, "disagree": 0}, "on_each_pair's_order": {"agree": 3, "disagree": 0}, "mean_difference": -0.01, "mean_absolute_difference_as_percent_of_the_mean_size": 0.9, "mean_absolute_difference_in_changes_between_members_as_percent_of_their_mean_size": 4.5}}}]}